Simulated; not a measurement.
{"formula": "NiCo2O6", "space_group": "Cmce", "property": "a calculation that gave no result", "of": {"calculation": "magnetocrystalline anisotropy", "settings": {"functional": "r2SCAN", "self-consistent": false}}, "method": {"name": "magnetocrystalline anisotropy, for the crystal as relaxed in r²SCAN+U+rVV10 (U = 2.4 eV on Ni and 2.3 eV on Co)", "program": "dft"}, "notes": ["The remaining notes are on the crystal's structure and ground state.", "In our tests on oxides, the gap in r²SCAN with a U missed measured ones by 0.5 eV on average, and was about as often too wide as too narrow.", "r²SCAN+U+rVV10 can choose the wrong magnetic order, or give one to a crystal that really has none."], "structure": {"cell": {"a": 8.4, "b": 4.828, "c": 8.818}, "sites": [["Ni", "4a", 0, 0, 0], ["Co", "8d", 0.3334, 0, 0], ["O", "8f", 0, 0.1674, 0.3944], ["O", "16g", 0.166, 0.1657, 0.1057]], "relaxed_in": "r²SCAN+U+rVV10 (U = 2.4 eV on Ni and 2.3 eV on Co)", "starting_structure": "a calculated one from the Materials Project"}, "ground_state": {"method": "r²SCAN+U+rVV10", "program": "dft", "energy_above_hull_meV_per_atom": 188, "magnetic_order": "antiferromagnetic"}, "notes_on_the_results": {"notes": ["The anisotropy is not settled, since the spins' response to spin–orbit coupling comes out unstable. An unstable response may be the method's fault, or the calculated collinear order may be no minimum."]}, "run_times": {"this_calculation": ["r²SCAN single point with force-theorem magnetic anisotropy, stopped by an error, 3 runs (18 atoms, 75 k-points, spin-polarised): 40 to 65 s each on 16 vCPUs (AMD EPYC), summing to 2.5 min."]}}